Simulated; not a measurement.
{"formula": "Ca2PtSb2", "space_group": "C2/m", "property": "plasma frequency and Fermi velocity", "method": {"name": "r²SCAN+rVV10", "program": "The DFT code and BoltzTraP2 26.3.1", "known_error": "In our tests on 28 metals, its plasma frequencies missed the measured ones by 13% in the median and were mostly too high, most of all in the magnets Fe and FeSn, at 1.7 and 2.6 times the measured."}, "notes": ["BoltzTraP2 interpolated the bands from 348 irreducible k-points. The sums over the Fermi surface are at 300 K, without spin–orbit coupling. The plasma frequency is Drude's, unscreened. All electrons are taken to have one mean free path λ, which isn't calculated. Correlations that make electrons heavier are left out.", "These are the figures of the magnetic order that is given, and can change much with that order."], "caution": "The crystal's structure or ground state is in some doubt; see the notes after the results.", "structure": {"cell": {"a": 11.026, "b": 4.564, "c": 11.455, "beta": 118.69}, "sites": [["Ca", "4i", -0.001, 0, 0.1685], ["Ca", "4i", 0.179, 0, 0.6208], ["Pt", "4i", 0.2785, 0, 0.1589], ["Sb", "4i", 0.3463, 0, 0.9485], ["Sb", "4i", 0.4691, 0, 0.6246]], "relaxed_in": "r²SCAN+rVV10", "starting_structure": "a calculated one from the Alexandria database"}, "values": {"plasma_frequency_eV": 2.21, "rms_fermi_velocity_1e5_m_per_s": 4.03, "resistivity_times_mean_free_path_1e-16_ohm_m2": 44.0, "lowest_plasma_frequency_eV": 1.53, "highest_plasma_frequency_eV": 2.7, "resistivity_times_mean_free_path_along_best_axis_1e-16_ohm_m2": 32.5, "resistivity_times_mean_free_path_along_worst_axis_1e-16_ohm_m2": 78.9}, "ground_state": {"method": "r²SCAN+rVV10", "program": "dft", "energy_above_hull_meV_per_atom": 69, "magnetic_order": "antiferromagnetic"}, "notes_on_the_results": {"notes": ["The plasma frequency is 2.70 eV along b, 2.24 at 18° from a and 1.53 at 18° from the normal to the ab plane, with a root mean square of 2.21. On their own k-mesh, these sums have 0.29 states per eV and atom at the Fermi level.", "The resistivity times λ is 32.5 × 10⁻¹⁶ Ω m² along b, 40.5 at 7° from [10−1] and 78.9 at 4° from [101], with a harmonic mean of 44.0.", "The remaining notes are on the crystal's structure and ground state.", "Each spin is spread over several atoms or lies between them. The spin density's absolute value adds up to 0.39 μB per formula unit, and the moments within atomic spheres, without their signs, to 0.15. The state that counts as parallel spins has a net moment of 0.31 μB per formula unit. DFT often gives a metal weak moments that the real one lacks, so this one's may not be real.", "A further run with spin–orbit coupling ended with markedly other moments than the ground state's, which may or may not be the coupling's doing."]}, "run_times": {"this_property": ["r²SCAN+rVV10 single point with band energies, 5 runs (20 atoms, 256 k-points, spin-polarised): from 2.9 min (bands at 50 k-points) to 4.0 min (bands at 348 k-points) on 16 vCPUs (Intel Xeon), summing to 17 min.", "BoltzTraP2, band interpolation and Boltzmann transport, 3 runs (20 atoms, 18 bands): from 5 s (50 irreducible k-points) to 9 s (348 irreducible k-points) on 4 vCPUs (AMD EPYC), summing to 22 s.", "Together these used 4.7 vCPU-hours."]}}